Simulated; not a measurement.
{"formula": "Ba3Cu2Ge4", "space_group": "C2/m", "property": "plasma frequency and Fermi velocity", "method": {"name": "r²SCAN", "program": "The DFT code and BoltzTraP2 26.3.1", "known_error": "In our tests on 28 metals, its plasma frequencies missed the measured ones by 13% in the median and were mostly too high, most of all in the magnets Fe and FeSn, at 1.7 and 2.6 times the measured."}, "notes": ["BoltzTraP2 interpolated the bands from 713 irreducible k-points. The sums over the Fermi surface are at 300 K, without spin–orbit coupling. The plasma frequency is Drude's, unscreened. All electrons are taken to have one mean free path λ, which isn't calculated. Correlations that make electrons heavier are left out."], "values": {"plasma_frequency_eV": 2.7, "rms_fermi_velocity_1e5_m_per_s": 3.21, "resistivity_times_mean_free_path_1e-16_ohm_m2": 26.9, "lowest_plasma_frequency_eV": 1.56, "highest_plasma_frequency_eV": 3.22, "resistivity_times_mean_free_path_along_best_axis_1e-16_ohm_m2": 20.5, "resistivity_times_mean_free_path_along_worst_axis_1e-16_ohm_m2": 46.2}, "structure": {"cell": {"a": 12.491, "b": 4.272, "c": 8.974, "beta": 93}, "sites": [["Ba", "2a", 0, 0, 0], ["Ba", "4i", 0.3352, 0, 0.3358], ["Cu", "4i", 0.3914, 0, 0.7183], ["Ge", "4i", 0.0555, 0, 0.3861], ["Ge", "4i", 0.2818, 0, 0.9343]], "relaxed_in": "r²SCAN", "starting_structure": "a calculated one from the Alexandria database"}, "ground_state": {"method": "r²SCAN", "program": "dft", "energy_above_hull_meV_per_atom": 29, "magnetic_order": "none"}, "notes_on_the_results": {"notes": ["The plasma frequency is 3.22 eV along b, 3.02 at 16° from [10−1] and 1.56 at 3° from [101], with a root mean square of 2.70. On their own k-mesh, these sums have 0.72 states per eV and atom at the Fermi level.", "The resistivity times λ is 20.5 × 10⁻¹⁶ Ω m² along b, 24.4 at 12° from [10−1] and 46.2 at 7° from [101], with a harmonic mean of 26.9."]}, "run_times": {"this_property": ["r²SCAN single point with band energies, 5 runs (9 atoms, 200 k-points): from 13 s (bands at 112 k-points) to 33 s (bands at 713 k-points) on 16 vCPUs (AMD EPYC), summing to 1.8 min.", "BoltzTraP2, band interpolation and Boltzmann transport, 3 runs (9 atoms, 5 bands): from 2 s (112 irreducible k-points) to 4 s (713 irreducible k-points) on 4 vCPUs (AMD EPYC), summing to 9 s.", "Together these used 30 vCPU-minutes."]}}